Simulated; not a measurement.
{"formula": "MgNi12B5", "space_group": "Immm", "property": "relaxed structure and formation energy", "method": {"name": "r²SCAN", "program": "dft", "known_error": "On alloys and other crystals with few anions or none in our tests, it missed measured formation enthalpies by 0.05 eV per atom and volumes by 1.5% on average. Its competing phases and elements may have used any of our builds. Put on one zero, their energies agreed within 0.13 meV per atom in nine of ten, but about one magnetic run in fifty ended in another state."}, "notes": ["A learned potential took the relaxation's first steps, and DFT finished it. No distortion of lower symmetry was looked for, except any that an order of spins or orbitals brings, so the crystal may be unstable against one.", "The hull is built from a list of measured and predicted phases of these elements, in the same method. Most of those were relaxed by a learned potential and then loosely by DFT, which in a few left the potential's cell as it was.", "In our tests the cohesive energies of 22 transition metals missed by 0.4 eV per atom on average, and a compound carries its elements' errors in proportion.", "The states at the Fermi level are averaged over about 0.1 eV.", "A label such as Ni1 counts that element's sites, in the structure's order.", "The formation energy is relative to hcp Mg, ferromagnetic fcc Ni and α-rhombohedral B.", "Our list of phases has no other structure of this formula, so none was compared."], "values": {"formation_energy_eV_per_atom": -0.201, "energy_above_hull_meV_per_atom": 95, "cohesive_energy_eV_per_atom": 5.12, "band_gap_eV": 0.0, "states_at_fermi_level_per_eV_per_atom": 0.43, "unenhanced_sommerfeld_coefficient_mJ_per_K2_per_mol_of_atoms": 1.01, "density_g_per_cm3": 7.79, "volume_Å3_per_atom": 9.27, "magnetic_order": "none", "dimensions_of_bonding": 3, "is_polar": false, "nearest_neighbours_Å": {"B–B": 1.77, "Ni–B": 1.97, "Mg–Ni": 2.44}, "neighbours": {"Mg": "12 Ni (4 at 2.44, 4 at 2.48 and 4 at 2.57 Å) [icosahedron]", "Ni1": "3 B (1 at 2.00, 1 at 2.08 and 1 at 2.42 Å, the nearest two 71° apart), 1 Mg at 2.44 Å and 9 Ni at 2.45 to 2.70 Å", "Ni2": "3 B (1 at 1.97 and 2 at 2.08 Å), 10 Ni at 2.45 to 2.71 Å and 1 Mg at 2.48 Å", "Ni3": "4 B (2 at 2.09, 1 at 2.20 and 1 at 2.23 Å), 9 Ni at 2.42 to 2.71 Å and 1 Mg at 2.57 Å", "B1": "8 Ni (4 at 2.08 and 4 at 2.23 Å) and 2 B at 2.36 Å", "B2": "2 B at 1.95 and 2.36 Å and 8 Ni (2 at 2.00, 4 at 2.08 and 2 at 2.20 Å)", "B3": "1 B at 1.77 Å and 8 Ni (2 at 1.97, 4 at 2.09 and 2 at 2.42 Å)"}, "lowest_mixture_of_other_formulas": [{"formula": "Mg2Ni21B6", "space_group": "Fm-3m", "share_of_atoms": 0.439, "formation_energy_eV_per_atom": -0.269, "structure_is_from": "Alexandria"}, {"formula": "Ni2B", "space_group": "I4/mcm", "share_of_atoms": 0.409, "formation_energy_eV_per_atom": -0.288, "structure_is_from": "the Materials Project"}, {"formula": "MgNi3B2", "space_group": "P6_422", "share_of_atoms": 0.151, "formation_energy_eV_per_atom": -0.393, "structure_is_from": "the Materials Project"}], "energy_above_that_mixture_meV_per_atom": 95}, "structure": {"cell": {"a": 6.65, "b": 6.672, "c": 7.52}, "sites": [["Mg", "2a", 0, 0, 0], ["Ni", "8l", 0, 0.1867, 0.2788], ["Ni", "8m", 0.313, 0, 0.1796], ["Ni", "8n", 0.218, 0.3183, 0], ["B", "2c", 0.5, 0.5, 0], ["B", "4h", 0, 0.3539, 0.5], ["B", "4j", 0.5, 0, 0.3824]], "relaxed_in": "r²SCAN", "before_relaxation": {"source": "a calculated one from the Alexandria database", "space_group": "Immm", "cell": {"a": 6.721, "b": 6.76, "c": 7.582}, "sites": [["Mg", "2a", 0, 0, 0], ["Ni", "8l", 0, 0.1863, 0.2801], ["Ni", "8m", 0.3133, 0, 0.1803], ["Ni", "8n", 0.2176, 0.3185, 0], ["B", "2c", 0.5, 0.5, 0], ["B", "4h", 0, 0.3557, 0.5], ["B", "4j", 0.5, 0, 0.3834]]}}, "notes_on_the_results": {"notes": ["No lower state came from starting with parallel or opposed spins."]}, "run_times": {"relaxation_and_ground_state": ["The learned potential PET-OMat, first guess at the structure, which DFT may not use (18 atoms): 6 s on 4 vCPUs (AMD EPYC).", "r²SCAN single point, 2 runs (18 atoms): 19 s (192 k-points, light settings) and 20 s (4×4×4 k-mesh, spin-polarised) on 4 vCPUs (Intel Xeon).", "r²SCAN single point, 10 runs: from 10 s (18 atoms, 192 k-points, spin-polarised, light settings) to 32 s (36 atoms, 96 k-points, spin-polarised, light settings) on 16 vCPUs (Intel Xeon), summing to 3.0 min.", "r²SCAN relaxation (18 atoms, 6×6×6 k-mesh, 6 steps): 20 s on 16 vCPUs (Intel Xeon).", "r²SCAN single point with band energies (18 atoms, 288 k-points, bands at 244 k-points): 18 s on 16 vCPUs (Intel Xeon).", "Together these used 62 vCPU-minutes."]}}